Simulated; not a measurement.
{"formula": "C2H6N4O", "space_group": "P2_1/c", "property": "electric field gradients and quadrupole couplings", "method": {"name": "r²SCAN+rVV10", "program": "dft", "known_error": "In our tests on 74 crystals, 83 quadrupole couplings of various elements lay typically 10% from the measured ones, and within 25% four times in five, though small ones can be far off."}, "notes": ["The gradients are for atoms at rest. Vzz is the tensor's principal value of largest size. A coupling is the size of eQVzz/h, for the isotope's tabulated quadrupole moment Q (Stone, IAEA, INDC(NDS)-0833, 2021). A site's number counts its element's sites in the structure's order.", "Our tests had no ²H, and no ¹⁴N in a molecule. Where water or a CH₃, NH₃ or NH₄ group turns, a measured coupling is an average, and can be far smaller.", "The remaining notes are on the crystal's structure and ground state.", "In a crystal of molecules, the gap in r²SCAN+rVV10 was typically 35 to 45% narrower than by G₀W₀ in our tests."], "caution": "Some of these results are doubtful; see the notes after them.", "structure": {"cell": {"a": 3.712, "b": 10.996, "c": 11.01, "beta": 91.75}, "sites": [["C", "4e", 0.0825, 0.1678, 0.2558], ["C", "4e", 0.1793, 0.7442, 0.9121], ["H", "4e", 0.1731, 0.1146, 0.8023], ["H", "4e", 0.2308, -0.0076, 0.897], ["H", "4e", 0.2721, 0.5613, 0.9118], ["H", "4e", 0.3958, 0.6372, 0.0462], ["H", "4e", 0.5133, 0.1128, 0.9102], ["H", "4e", 0.4819, 0.518, 0.7117], ["O", "4e", 0.1764, 0.6586, 0.4728], ["N", "4e", 0.0567, 0.7364, 0.7932], ["N", "4e", 0.2159, 0.0854, 0.3086], ["N", "4e", 0.3087, 0.6402, 0.9585], ["N", "4e", 0.3569, 0.0608, 0.8502]], "relaxed_in": "r²SCAN+rVV10", "starting_structure": "a measured one from the Crystallography Open Database"}, "values": {"sites": {"C1": {"Vzz_1e21_V_per_m2": -3.53, "asymmetry": 0.18}, "C2": {"Vzz_1e21_V_per_m2": 2.72, "asymmetry": 0.27}, "H1": {"Vzz_1e21_V_per_m2": 2.64, "asymmetry": 0.03, "isotope": "2H", "quadrupole_coupling_size_MHz": 0.182, "highest_NQR_line_MHz": 0.138}, "H2": {"Vzz_1e21_V_per_m2": 2.77, "asymmetry": 0.03, "isotope": "2H", "quadrupole_coupling_size_MHz": 0.191, "highest_NQR_line_MHz": 0.145}, "H3": {"Vzz_1e21_V_per_m2": 3.23, "asymmetry": 0.19, "isotope": "2H", "quadrupole_coupling_size_MHz": 0.223, "highest_NQR_line_MHz": 0.178}, "H4": {"Vzz_1e21_V_per_m2": 3.54, "asymmetry": 0.18, "isotope": "2H", "quadrupole_coupling_size_MHz": 0.245, "highest_NQR_line_MHz": 0.194}, "H5": {"Vzz_1e21_V_per_m2": 2.53, "asymmetry": 0.02, "isotope": "2H", "quadrupole_coupling_size_MHz": 0.175, "highest_NQR_line_MHz": 0.132}, "H6": {"Vzz_1e21_V_per_m2": 2.73, "asymmetry": 0.01, "isotope": "2H", "quadrupole_coupling_size_MHz": 0.188, "highest_NQR_line_MHz": 0.142}, "O": {"Vzz_1e21_V_per_m2": 11.9, "asymmetry": 0.96, "isotope": "17O", "quadrupole_coupling_size_MHz": 7.38, "highest_NQR_line_MHz": 1.97}, "N1": {"Vzz_1e21_V_per_m2": 7.28, "asymmetry": 0.12, "Vzz_axis": "at 29° to its shortest bond (to C)", "isotope": "14N", "quadrupole_coupling_size_MHz": 3.6, "highest_NQR_line_MHz": 2.81}, "N2": {"Vzz_1e21_V_per_m2": 3.22, "asymmetry": 0.94, "Vzz_axis": "at 89° to its shortest bond (to C)", "isotope": "14N", "quadrupole_coupling_size_MHz": 1.59, "highest_NQR_line_MHz": 1.57}, "N3": {"Vzz_1e21_V_per_m2": -7.43, "asymmetry": 0.3, "Vzz_axis": "at 86° to the line to its nearest atom, an H", "isotope": "14N", "quadrupole_coupling_size_MHz": 3.67, "highest_NQR_line_MHz": 3.03}, "N4": {"Vzz_1e21_V_per_m2": 0.26, "asymmetry": 0.71, "Vzz_axis": "at 14° to the line to its nearest atom, an H", "isotope": "14N", "quadrupole_coupling_size_MHz": 0.13, "highest_NQR_line_MHz": 0.12}}}, "ground_state": {"method": "r²SCAN+rVV10", "program": "dft", "energy_above_hull_meV_per_atom": 65, "magnetic_order": "none"}, "notes_on_the_results": {"notes": ["By Löwdin's projections, N1's p orbital along the axis of Vzz holds 1.12 electrons, and the two across it 1.50 each on average; N2's p orbital along the axis of Vzz holds 1.22 electrons, and the two across it 1.37 each on average; N3's p orbital along the axis of Vzz holds 1.66 electrons, and the two across it 1.29 each on average. These counts move charge from anions to cations, so they compare only between sites with like neighbours, and to about 0.03 electron. In our tests such counts followed large changes of a gradient, but not always those of about 10%.", "Where the asymmetry is near 1, Vzz's sign and axis say little.", "The remaining notes are on the crystal's structure and ground state.", "Its volume ends 6% smaller than in the measured structure from which it began. The calculation leaves out thermal and zero-point expansion."]}, "run_times": {"this_property": ["r²SCAN+rVV10 single point with electric field gradients (52 atoms, 90 k-points): 10 s on 16 vCPUs (AMD EPYC).", "r²SCAN+rVV10 single point (52 atoms, 90 k-points): 21 s on 16 vCPUs (AMD EPYC).", "Together these used 8.3 vCPU-minutes."]}}